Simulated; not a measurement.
{"film": "amorphous GeS₂", "gas": "CO₂", "method": "Plane-wave PAW DFT in VASP 6.6.1, at Γ, in fixed periodic cells with one neutral molecule or atom of the gas. The learned potential PET-MAD-S 1.6, with D3, proposed the sites and paths, and chose the optimiser's steps. Any structure here was then relaxed on r²SCAN+rVV10's own forces, with a cutoff of 400 eV and VASP's standard PAW datasets for most non-metals. Those settings also gave the vibrations, and leave multiple bonds such as N₂'s about 1% too long. Energies are single points at those structures, with more accurate datasets and a cutoff of 600 eV, in r²SCAN+rVV10, rev-vdW-DF2, PBE0-D3(BJ) and r²SCAN. The last lacks long-range dispersion, and any of them may prefer another site or path than the first's. Spin is assumed to be absent. Energies have no zero-point or thermal term, unless they say so.", "cells": "The film is modelled by 6 periodic cells, with no surface, which were chosen from 10 for a low energy and a wide gap. First a learned NEP potential quenched them from the melt at a median of about 0.5 K/ps under 0.3 GPa, and the learned PET-MAD-S 1.6 annealed those. r²SCAN, in an earlier build of our DFT code, then aged each by keeping whichever of over 100 local disturbances lowered it, and r²SCAN+rVV10 relaxed it to zero stress. This case tried 5 of them, with their atoms relaxed again in VASP.", "check_against_measurements": "This case has no verdict of its own. r²SCAN+rVV10's medians, with zero-point energy, were compared with measurements by marks that were set beforehand. For He, Ne, H₂, O₂, Ar and N₂ in plain, melt-quenched amorphous SiO₂ they're 0.07 eV from silica glass's heats of solution on average, and five bind too strongly. That passes the mark of 0.1 eV, but is 64% of their mean size, so it shows little more than that they're small. SiO₂ of ordinary density that was built by bond switching does the same.", "known_errors": "These are in r²SCAN+rVV10, with percentages of the values' mean size. A case's cells scatter by 0.12 eV (33%) on average, as a standard deviation, so a median of five is itself rough. In cells of 22 films, nearly all of light elements, eight k-points, relaxing at the final settings, or single points in a second code (our DFT code) each moved the value by at most 0.006 eV (under 2%) on average, as did eight copies of the cell with one molecule, in the learned potential. A harder search from another seed found a site more than 0.05 eV lower in 1 of 30 cells, by 0.38 eV (57% of that one).", "film_alone": {"atoms_in_a_cell": {"Ge": 34, "S": 68}, "density_g_per_cm3": 2.72, "median_gap_at_Γ_eV": {"r²SCAN+rVV10": 1.5, "rev-vdW-DF2": 1.31, "PBE0-D3(BJ)": 2.79, "r²SCAN": 1.51}}, "definitions": "A cell's energy of solution is that of moving one molecule or atom from the vacuum to the lowest site found in that cell, and is negative where it binds. The gas has to stay whole, with no new covalent bond, though it may bind to a metal's ion, and H₂O, NH₃, HF and H₂ to any cation. The potential relaxed it from dozens of starts in each cell, and r²SCAN+rVV10 from the lowest few of those. A real film also has rare sites that cells so small lack, which could hold the first of a gas more tightly. The gas's vibrations are harmonic, with the film held. One whose force constant is negative or under 0.05 eV/Å² is listed as soft, and is raised to that wherever it's used. The film's strain energy is that of its atoms as they stand, with the gas taken away, minus the relaxed film's. Two of the film's atoms count as bonded up to 0.33 Å beyond their covalent radii's sum, but not a metal to a metal, Si or Ge, nor two cations that only share an edge. A bond is listed as broken or made only if their distance also changes by more than 0.5 Å.", "cells_with_a_value": 5, "doubts": ["Some of these results are doubtful; see the notes after them."], "free_gas_in_r²SCAN+rVV10": {"bonds_Å": [1.168, 1.168], "wavenumbers_per_cm": [650, 650, 1350, 2420]}, "median_energy_of_solution_eV": {"r²SCAN+rVV10": -0.4, "rev-vdW-DF2": -0.32, "PBE0-D3(BJ)": -0.37, "r²SCAN": -0.12}, "methods_with_dispersion_agree": {"on_the_sign": true, "spread_eV": 0.08, "as_a_percent_of_r²SCAN+rVV10's": 20}, "r²SCAN+rVV10's_median_with_the_gas's_zero-point_energy_eV": -0.38, "by_cell": {"cell 1": {"energy_above_the_free_gas_eV": {"r²SCAN+rVV10": -0.34, "rev-vdW-DF2": -0.27, "PBE0-D3(BJ)": -0.29, "r²SCAN": -0.03}, "r²SCAN+rVV10": {"zero-point_energy_above_the_free_gas's_eV": 0.02, "gas's_wavenumbers_per_cm": [40, 60, 80, 110, 120, 620, 630, 1350, 2400], "gas's_bonds_Å": [1.167, 1.171], "nearest_contacts_Å": "O···S 3.12, O···S 3.20, O···S 3.21, O···S 3.30, O···S 3.32, O···S 3.48", "gas's_Bader_charge": -0.05, "from_its_centre_to_the_untouched_film's_nearest_atom_Å": 1.25, "film's_largest_move_Å": "Ge 3.08", "film's_strain_energy_eV": 0.09, "part_of_that_which_stays_once_the_film_is_relaxed_without_the_gas_eV": 0.06, "film's_bonds_changed": "none", "gas's_atoms_from_its_centre_Å": "C 0.00 0.00 0.00; O -0.47 0.38 1.00; O 0.47 -0.38 -1.00", "film's_atoms_within_4_Å_of_that_centre": "S -0.64 -2.59 1.94; S 0.42 2.66 -2.02; S -2.31 -2.18 -1.19; S 3.05 -1.12 1.61; S -2.91 2.24 -0.74; S -0.36 3.55 1.50; Ge -1.67 2.34 -2.60"}}, "cell 2": {"energy_above_the_free_gas_eV": {"r²SCAN+rVV10": -0.42, "rev-vdW-DF2": -0.32, "PBE0-D3(BJ)": -0.41, "r²SCAN": -0.12}, "r²SCAN+rVV10": {"zero-point_energy_above_the_free_gas's_eV": 0.02, "gas's_wavenumbers_per_cm": [30, 80, 100, 110, 170, 550, 630, 1350, 2400], "gas's_bonds_Å": [1.161, 1.178], "nearest_contacts_Å": "O···Ge 2.52, C···S 3.05, O···S 3.17, O···S 3.29, O···Ge 3.37, O···S 3.45", "gas's_Bader_charge": -0.05, "from_its_centre_to_the_untouched_film's_nearest_atom_Å": 2.67, "film's_largest_move_Å": "S 0.42", "film's_strain_energy_eV": 0.11, "film's_bonds_changed": "none", "gas's_atoms_from_its_centre_Å": "C -0.01 0.01 0.00; O -0.03 0.17 1.15; O 0.04 -0.18 -1.16", "film's_atoms_within_4_Å_of_that_centre": "S -2.63 1.48 -0.54; S 2.60 -1.79 -0.22; Ge 0.90 0.89 -3.26; S -2.15 -2.98 -0.12; S 2.59 2.38 1.72; Ge -2.59 1.26 -2.69; S 2.70 1.68 -2.38"}}, "cell 3": {"energy_above_the_free_gas_eV": {"r²SCAN+rVV10": -0.3, "rev-vdW-DF2": -0.2, "PBE0-D3(BJ)": -0.28, "r²SCAN": 0.02}, "r²SCAN+rVV10": {"zero-point_energy_above_the_free_gas's_eV": 0.02, "gas's_wavenumbers_per_cm": [80, 90, 110, 120, 150, 580, 610, 1350, 2390], "gas's_bonds_Å": [1.168, 1.17], "nearest_contacts_Å": "O···S 2.97, C···S 3.09, C···S 3.17, C···S 3.25, C···S 3.25, O···S 3.26", "gas's_Bader_charge": -0.07, "from_its_centre_to_the_untouched_film's_nearest_atom_Å": 2.73, "film's_largest_move_Å": "S 0.38", "film's_strain_energy_eV": 0.11, "film's_bonds_changed": "none", "gas's_atoms_from_its_centre_Å": "C 0.00 0.00 0.00; O -1.07 0.31 0.35; O 1.07 -0.31 -0.35", "film's_atoms_within_4_Å_of_that_centre": "S -0.07 -2.36 2.00; S -0.11 2.43 -2.04; S 1.34 1.01 2.77; S -1.47 -0.97 -2.74; Ge -1.58 1.22 -3.21; Ge 0.79 -1.02 3.57; S 3.07 2.24 -0.73; Ge -1.30 3.65 -0.57; S -2.84 2.66 0.81"}}, "cell 4": {"energy_above_the_free_gas_eV": {"r²SCAN+rVV10": -0.4, "rev-vdW-DF2": -0.37, "PBE0-D3(BJ)": -0.37, "r²SCAN": -0.17}, "r²SCAN+rVV10": {"zero-point_energy_above_the_free_gas's_eV": 0.01, "gas's_wavenumbers_per_cm": ["soft", 50, 50, 60, 90, 630, 630, 1350, 2400], "gas's_bonds_Å": [1.167, 1.171], "nearest_contacts_Å": "O···S 3.19, C···S 3.44, O···S 3.48, C···S 3.51, O···Ge 3.52, O···S 3.55", "gas's_Bader_charge": -0.04, "from_its_centre_to_the_untouched_film's_nearest_atom_Å": 3.4, "film's_largest_move_Å": "S 0.04", "film's_strain_energy_eV": 0.0, "film's_bonds_changed": "none", "gas's_atoms_from_its_centre_Å": "C 0.00 0.00 0.00; O 0.67 -0.56 -0.78; O -0.67 0.56 0.78", "film's_atoms_within_4_Å_of_that_centre": "S 2.10 -1.56 2.24; S 2.74 1.93 1.03; S -2.54 -2.69 0.32; S -3.76 0.35 -0.95"}}, "cell 5": {"energy_above_the_free_gas_eV": {"r²SCAN+rVV10": -0.45, "rev-vdW-DF2": -0.39, "PBE0-D3(BJ)": -0.4, "r²SCAN": -0.17}, "r²SCAN+rVV10": {"zero-point_energy_above_the_free_gas's_eV": 0.02, "gas's_wavenumbers_per_cm": [40, 50, 60, 70, 110, 630, 630, 1350, 2400], "gas's_bonds_Å": [1.168, 1.171], "nearest_contacts_Å": "O···S 3.13, C···S 3.18, O···S 3.34, O···S 3.48, C···S 3.49, O···S 3.50", "gas's_Bader_charge": -0.03, "from_its_centre_to_the_untouched_film's_nearest_atom_Å": 3.14, "film's_largest_move_Å": "S 0.05", "film's_strain_energy_eV": 0.01, "film's_bonds_changed": "none", "gas's_atoms_from_its_centre_Å": "C 0.00 0.00 0.00; O -0.30 1.01 0.51; O 0.30 -1.01 -0.52", "film's_atoms_within_4_Å_of_that_centre": "S 0.01 1.35 -2.87; S -3.05 0.26 -1.68; S 3.56 1.28 0.05; S -1.11 -0.17 3.71; S 2.06 1.15 3.07"}}}, "notes_on_the_results": {"doubts": ["At cell 1's lowest site, the relaxation stopped at its limit, with forces of up to 0.05 eV/Å."]}, "run_times": ["r²SCAN+rVV10 relaxation and vibrations of the free gas, in VASP (3 atoms): 608 s on 16 vCPUs (Intel Xeon).", "single points in r²SCAN+rVV10, then rev-vdW-DF2, then r²SCAN, then PBE0-D3(BJ), in VASP, 16 runs (3 to 105 atoms): 222 to 8,133 s each on 16 vCPUs (AMD EPYC, Intel Xeon).", "r²SCAN+rVV10 relaxation of the film alone, in VASP, 12 runs (102 atoms): 590 to 3,232 s each on 16 vCPUs (AMD EPYC, Intel Xeon).", "the search for sites and paths with the learned potential PET-MAD-S 1.6, 5 runs (105 atoms): 2,756 to 6,542 s each on 16 vCPUs (AMD EPYC).", "r²SCAN+rVV10 relaxation of the gas at a site, in VASP, 20 runs (105 atoms): 552 to 7,472 s each on 16 vCPUs (AMD EPYC, Intel Xeon).", "r²SCAN+rVV10 search for the saddle at a top, in VASP, 37 runs (105 atoms): 1,152 to 18,934 s each on 16 vCPUs (AMD EPYC, Intel Xeon).", "r²SCAN+rVV10 relaxations from both sides of the highest top, in VASP, 6 runs (105 atoms): 2,839 to 9,643 s each on 16 vCPUs (AMD EPYC, Intel Xeon).", "single points in r²SCAN+rVV10, in VASP, 10 runs (102 atoms): 562 to 1,365 s each on 16 vCPUs (AMD EPYC, Intel Xeon).", "r²SCAN+rVV10 vibrations of the gas in the held film, in VASP, 10 runs (105 atoms): 2,582 to 5,894 s each on 16 vCPUs (AMD EPYC, Intel Xeon)."]}